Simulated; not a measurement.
{"step": "CoH(PF3)4* → CoH(PF3)3* + PF3*", "face": "CoSi₂(111)", "about": "Part of a network of reactions for the thermal atomic layer deposition of CoSi2 on itself. The slab was cut from the crystal at rev-vdW-DF2's lattice (a = 5.349 Å), and is 10.7 Å thick, with its lowest 50% of atoms held and Si outermost. In rev-vdW-DF2 it had the lowest surface energy of 18 endings of 9 low-index faces that aren't polar, each in its smallest cell, at chemical potentials midway between those of the film's equilibria with its two neighbouring solids. In rev-vdW-DF2's tests of this slab with Cl, CO and an adatom, a finer k-mesh than the energies' moved an energy of adsorption by up to 0.02 eV (1.6%), a wider cell (where the site was the same) by 0.01 eV (1.2%), and more held layers by 0.09 eV (7.5%), where the percentages are of those energies' mean size.", "method": "Plane-wave PAW DFT in our DFT code. rev-vdW-DF2 made the structures and vibrations, from starts that learned potentials proposed, and r²SCAN+rVV10, optB88-vdW and RPBE are single points on those structures. optB88-vdW is close kin to rev-vdW-DF2, so their agreement shows little, and RPBE has no dispersion, so it binds large fragments too weakly. A star marks what is adsorbed. Each fragment is alone in its cell on a clean face, where a film that grows is crowded and rough. Energies are electronic, with no zero-point energy unless they say so. The slab is Co48Si96, with its lowest 72 atoms held, in a cell of 1.49 nm² by 30 Å, with a dipole correction. Its k-mesh is 2×2 shifted for structures and 3×3 shifted for energies, which are extrapolated from a Gaussian smearing of 0.2 eV. Each energy had a search for lower electronic states. rev-vdW-DF2's also tested for a magnet, and the other methods have spin only where it found one. Wavenumbers are with the slab held still, so by the reduced mass the stretch of a bond to one of its atoms is too low, by up to about half where that atom is much the lighter. Reactants and products are each at their lowest found, and apart, from runs that aren't among those timed here. For a metal complex that any cycle doses, a whole silane, H2, O2, O3 and N2O, that is only among the forms in which it lands from the gas. Free molecules and solids were relaxed in rev-vdW-DF2 too, in cells and meshes of their own, and each method has one cutoff for them and the slab. Atoms count as bonded within 1.22 times the sum of their covalent radii plus 0.1 Å, and hollows of different stacking aren't told apart.", "search": "The learned potential PET-MAD began 18 scans and 40 guesses with the bonds half made, and refined the lowest, which it also tried at 24 other places. Another learned potential climbed from 32 copies of the lowest tops. DFT tried 4 of the lowest paths, and a lower one may exist. Moves between sites and conformers are taken to be faster than the step. One calculator jumped between all these structures, which is the likely cause of any warning on its trajectory's energy.", "known_errors": ["Against 15 barriers of small molecules on Ru, Rh, Ir and NiAl, derived from measurements (three are those of functionals that match molecular beams, one of them RPBE), the mean absolute error was 0.41 eV (46% of the mean size) in rev-vdW-DF2, 0.50 (55%) in r²SCAN+rVV10, 0.35 (39%) in optB88-vdW and 0.16 (18%) in RPBE. On average rev-vdW-DF2 put the 7 from the gas 0.56 eV (77%) too low, the 5 splittings on the surface 0.29 eV (31%) too low and the 3 recombinations 0.28 eV (22%) too high. In rev-vdW-DF2, 29 differences between them of over 0.2 eV (0.87 on average) were 58% off, and 86% had the right sign. So rev-vdW-DF2 missed our pass mark (0.2 eV and 25%, with differences under 50% off and 85% right in sign). RPBE met it. Trends between faces are barely tested. No measured case had a halogen, a precursor or a large ligand, or was on Mo or a silicide.", "In all 26 whole reactions that were checked against tabulated enthalpies (of metal halides, carbonyls and RuO₄), all four methods put the way from the gaseous precursor to the film too far uphill, by a mean 1.6 to 1.9 eV a molecule (47% to 57% of the mean size). Their spread doesn't show this error, and how it's shared among the steps is unknown.", "A random 162 steps were searched again on PET-MAD alone, about three times as hard and from another seed. In rev-vdW-DF2 its top was over 0.1 eV lower (about 14% of a typical barrier) in 24, and that much higher in 11. Only 10 of the lower ones were converged saddles that lead to the products, and those were at most 0.5 eV lower.", "As a test of the program alone, VASP made r²SCAN+rVV10 single points on the same structures for 1099 steps of smaller fragments without spin. Its barriers differed from our DFT code's by a mean 0.004 eV (0.6% of their mean size), and by at most 0.03."], "outcome": "The top is a saddle that was converged on DFT's forces, with a negative curvature along its mode. DFT relaxations from its two sides gave the structures before and after it. Those could stop at 0.05 eV/Å, so either may be a shelf and no true minimum.", "top_above_the_reactants_eV": {"rev-vdW-DF2": 1.64, "r²SCAN+rVV10": 1.9, "optB88-vdW": 1.55, "RPBE": 1.81, "range": "0.35 eV, 20% of their mean size (0.35 eV without RPBE)"}, "top_above_the_free_molecule_eV": {"rev-vdW-DF2": 1.09, "r²SCAN+rVV10": 1.29, "optB88-vdW": 0.8, "RPBE": 2.07, "range": "1.27 eV, 97% of their mean size (0.49 eV without RPBE)", "signs": "agree"}, "reaction_energy_eV": {"rev-vdW-DF2": -1.4, "r²SCAN+rVV10": -1.72, "optB88-vdW": -1.24, "RPBE": -0.6, "range": "1.12 eV, 90% of their mean size (0.48 eV without RPBE)", "signs": "agree"}, "rates": {"about": "By transition-state theory, at kT/h over the highest in free energy of the top and the two sides, with no tunnelling, diffusion or count of equivalent paths. Where two fragments meet, a constant is per site, and is to be multiplied by both coverages. The adsorbate's atoms vibrate harmonically on a rigid slab, with imaginary modes and those under 50 cm⁻¹ raised to that, which understates the entropy of what is loosely bound.", "°C": [200, 300, 400], "forward": {"rev-vdW-DF2_zero_point_change_to_the_top_eV": -0.09, "rev-vdW-DF2_prefactor_over_the_top_at_300_°C_per_s": "3.7e+13", "log10_rate_constant_per_s": {"rev-vdW-DF2": [-3.0, 0.0, 2.1], "r²SCAN+rVV10": [-5.8, -2.3, 0.1], "optB88-vdW": [-2.0, 0.8, 2.8], "RPBE": [-4.8, -1.5, 0.8], "range": [3.8, 3.1, 2.7], "range_without_RPBE": [3.8, 3.1, 2.7]}}, "backward": {"rev-vdW-DF2_zero_point_change_to_the_top_eV": -0.06, "rev-vdW-DF2_prefactor_over_the_top_at_300_°C_per_s": "3.4e+14", "log10_rate_constant_per_s": {"rev-vdW-DF2": [-17.3, -11.7, -7.7], "r²SCAN+rVV10": [-23.5, -16.8, -12.1], "optB88-vdW": [-14.6, -9.4, -5.8], "RPBE": [-10.5, -6.1, -3.0], "range": [13.0, 10.7, 9.1], "range_without_RPBE": [8.9, 7.4, 6.3]}}, "from_the_gas": {"about": "Of an ideal gas that is trapped at every collision, and then either leaves or takes this step, on 15 sites a nm².", "collisions_per_site_and_s_at_10_Pa": [4000.0, 3600.0, 3300.0], "log10_chance_per_collision": {"rev-vdW-DF2": [-15.3, -13.2, -11.7], "r²SCAN+rVV10": [-17.5, -15.0, -13.2], "optB88-vdW": [-12.3, -10.7, -9.5], "RPBE": [-25.9, -21.9, -19.1], "range": [13.6, 11.2, 9.6], "range_without_RPBE": [5.2, 4.3, 3.7]}}}, "in_rev-vdW-DF2": {"apart": {"CoH(PF3)4*": "no bond to the slab", "CoH(PF3)3*": "Co to 1 Co and 2 Si; H to 1 Co", "PF3*": "P to 1 Co"}, "along_the_path": {"before": {"eV_against_the_top_on_the_structures_mesh": -1.63, "parting_Co1–P11_Å": 2.06, "bonded": "no bond to the slab"}, "top": {"eV_against_the_top_on_the_structures_mesh": 0.0, "parting_Co1–P11_Å": 3.57, "bonded": "H to 1 Si"}, "after": {"eV_against_the_top_on_the_structures_mesh": -1.69, "parting_Co1–P11_Å": 6.57, "bonded": "Co to 1 Co and 2 Si; H to 1 Si"}}, "at_the_top": {"bonds_to_the_slab_Å": {"H18–Si(s)": [1.88]}, "own_bonds_Å": {"Co1–P3": 2.05, "F2–P3": 1.58, "P3–F4": 1.58, "P3–F5": 1.59, "Co1–P7": 2.1, "F6–P7": 1.58, "P7–F8": 1.57, "P7–F9": 1.58, "F10–P11": 1.59, "P11–F12": 1.59, "P11–F13": 1.59, "Co1–P15": 2.05, "F14–P15": 1.59, "P15–F16": 1.58, "P15–F17": 1.59, "Co1–H18": 1.57}, "bader_charge_e": -0.35, "bader_charges_e": {"Co1": 0.13, "F2": -0.8, "P3": 2.34, "F4": -0.79, "F5": -0.81, "F6": -0.79, "P7": 2.36, "F8": -0.78, "F9": -0.79, "F10": -0.79, "P11": 2.32, "F12": -0.81, "F13": -0.79, "F14": -0.81, "P15": 2.33, "F16": -0.79, "F17": -0.81}, "work_function_eV": {"clean": 5.15, "with_it": 5.5}, "largest_move_of_a_slab_atom_Å": 0.1, "wavenumbers_cm-1": "36i 13 13 15 24 28 36 41 44 45 50 52 53 67 77 82 89 105 159 179 181 203 210 211 290 311 314 324 336 342 344 347 362 373 380 447 482 490 499 574 596 767 775 785 791 792 801 803 810 814 843 848 868 1489", "structure_Å": "Co1 0.00 0.00 3.41; F2 -1.05 2.89 3.07; P3 0.20 2.04 3.53; F4 0.41 2.73 4.94; F5 1.30 2.87 2.74; F6 2.02 0.06 5.91; P7 0.61 -0.39 5.38; F8 -0.27 0.33 6.47; F9 0.56 -1.83 6.00; F10 1.26 -3.80 3.61; P11 2.32 -2.70 3.14; F12 3.48 -3.71 2.71; F13 2.94 -2.35 4.56; F14 -3.04 -0.35 2.83; P15 -1.78 -1.02 3.52; F16 -2.42 -1.22 4.95; F17 -2.03 -2.50 2.99; H18 -0.46 0.35 1.95; Si(s) -0.20 0.17 0.10"}}, "notes": ["CoH(PF3)4* is taken as it lands from the gas, with no full bond from its Co to the slab. A form with one may be much lower, and may be the one in which it lands on another face.", "Whatever has over nine atoms other than H is in a wider cell than the rest. Each energy is taken against its own cell's clean slab.", "In RPBE the reactant lies above the free molecule at this structure, so that method's rates here mean little."], "run_times": ["a search for a fragment's poses with the learned potential PET-MAD (162 atoms): 2,260 s on 16 vCPUs (Intel Xeon).", "a search for a step's saddles with the learned potential PET-MAD (162 atoms): 4,463 s on 16 vCPUs (Intel Xeon).", "rev-vdW-DF2 search for a saddle and its ends in our DFT code, with the learned potential PET-MAD choosing the steps, 2 runs (162 atoms): 3,288 to 11,571 s each on 16 vCPUs (Intel Xeon).", "rev-vdW-DF2 relaxation of a slab in our DFT code (144 atoms): 66 s on 16 vCPUs (AMD EPYC).", "rev-vdW-DF2 single point on a slab in our DFT code, with a search for lower electronic states, 2 runs (144 atoms): 41 to 635 s each on 16 vCPUs (AMD EPYC).", "r²SCAN+rVV10 single point on a slab in our DFT code, with a search for lower electronic states, 2 runs (144 to 162 atoms): 256 to 509 s each on 16 vCPUs (AMD EPYC, Intel Xeon).", "optB88-vdW single point on a slab in our DFT code, with a search for lower electronic states, 2 runs (144 to 162 atoms): 76 to 444 s each on 16 vCPUs (AMD EPYC, Intel Xeon).", "RPBE single point on a slab in our DFT code, with a search for lower electronic states, 2 runs (144 to 162 atoms): 65 to 123 s each on 16 vCPUs (AMD EPYC, Intel Xeon).", "searches for saddles and their ends with a learned potential, and not DFT (162 atoms): 37 s on one shared H100.", "a run of our DFT code that needed more memory (162 atoms): 831 s on 16 vCPUs (AMD EPYC).", "rev-vdW-DF2 single point on a slab in our DFT code, with a search for lower electronic states (162 atoms): 1,324 s on 32 vCPUs (Intel Xeon).", "rev-vdW-DF2 force constants of an adsorbate by finite differences in our DFT code, 3 runs (162 atoms): 1,003 to 2,173 s each on 16 vCPUs (AMD EPYC, Intel Xeon)."]}